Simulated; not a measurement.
{"formula": "MnRhSnO6", "space_group": "P4_2nm", "property": "Mössbauer parameters", "of": {"nucleus": "119Sn"}, "method": {"name": "r²SCAN", "program": "dft", "known_error": "In our tests its isomer shifts missed 27 measured ones by 0.12 mm/s on average, and its splittings were typically a quarter off, and too large for tin(II)."}, "notes": ["The parameters are for atoms at rest. Velocities are for the γ ray of 23.87 keV. They are calculated without the U, on the structure and in the magnetic order that r²SCAN+U gave. The splitting has the sign of eQVzz, for the excited level's tabulated quadrupole moment Q of −132 mb (Stone, IAEA, INDC(NDS)-0833, 2021).", "The hyperfine field rests on the calculated magnetic order, leaves out its orbital and dipolar parts, and isn't given as a value. At Sb in Pd₂MnSb it was 15% too large (Phys. Rev. C 13, OSTI 7362589).", "The isomer shift is against CaSnO₃ or SnO₂, from the density at the nucleus by a straight line that is fitted to the measured shifts of 27 sites. How well it ranks similar crystals hasn't been tested.", "Spin–orbit coupling is left out, which can move the gradients at and beside Sn. In our tests it moved some heavy elements' by next to nothing, and Bi's in Bi₂Se₃ by over half.", "The gradients are those of the magnetic state, whose order, uneven filling of the orbitals or slight distortion can give a site a gradient or an asymmetry that the structure's symmetry forbids.", "The remaining notes are on the crystal's structure and ground state.", "The magnetic orders were compared without spin–orbit coupling, which is strong on Rh, and can change which is lowest.", "r²SCAN+U can choose the wrong magnetic order, or give one to a crystal that really has none."], "caution": "The crystal's structure or ground state is in some doubt; see the notes after the results.", "structure": {"cell": {"a": 4.55, "c": 9.236}, "sites": [["Mn", "2a", 0, 0, 0], ["Rh", "2a", 0, 0, 0.3339], ["Sn", "2a", 0, 0, 0.6655], ["O", "4c", 0.1846, 0.1846, 0.1598], ["O", "4c", 0.1963, 0.1963, 0.8403], ["O", "4c", 0.2034, 0.2034, 0.4967]], "relaxed_in": "r²SCAN+U (U = 1.7 eV on Mn)", "starting_structure": "a calculated one from the Alexandria database"}, "values": {"sites": {"Sn": {"isomer_shift_mm_per_s": 0.17, "quadrupole_splitting_mm_per_s": -0.51, "Vzz_1e21_V_per_m2": 5.96, "asymmetry": 0.5, "Vzz_axis": "at right angles to c", "contact_hyperfine_field_T": null}}}, "ground_state": {"method": "r²SCAN+U", "program": "dft", "energy_above_hull_meV_per_atom": 80, "magnetic_order": "ferrimagnetic"}, "notes_on_the_results": {"notes": ["At Sn the calculation gives a contact hyperfine field of +21.7 T, counted as positive along the crystal's net spin moment.", "By Löwdin's projections, Sn's valence shell holds 0.82 s and 1.45 p electrons, of which the p orbital along the axis of Vzz holds 0.46 electrons, and the two across it 0.49 each on average. These counts move charge from anions to cations, so they compare only between sites with like neighbours, and to about 0.03 electron. In our tests an imbalance of under 0.2 electron followed the gradient poorly. In a few test crystals an s electron was worth about +3.6 mm/s of shift, and a p electron −0.4.", "The remaining notes are on the crystal's structure and ground state.", "The electrons with a U may settle in several states, and this is the lowest that a search found in this cell.", "The crystal has moments on Rh, which has no U, and in our tests on such compounds so narrow a gap in r²SCAN+U was typically a seventh of HSE06's."]}, "run_times": {"this_property": ["r²SCAN single point, 3 runs (18 atoms, spin-polarised): from 39 s (75 k-points) to 94 s (192 k-points) on 4 vCPUs (AMD EPYC), summing to 3.7 min.", "r²SCAN single point with electric field gradients (18 atoms, 192 k-points, spin-polarised): 81 s on 4 vCPUs (AMD EPYC).", "Together these used 20 vCPU-minutes."]}}